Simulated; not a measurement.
{"formula": "LuIr3B2", "space_group": "P6/mmm", "property": "orbital make-up of the electronic states", "method": {"name": "r²SCAN, with Löwdin's projections of the states", "program": "our DFT code", "known_error": "In our tests on 61 crystals, our DFT code and VASP agreed within 0.05 eV on a centre and 1 point on a share nine times in ten, but another choice of orbitals often changes a share by 10 to 60% of itself, and typically moves a centre by 0.1 eV, or by 0.3 for an early metal's d and 0.7 for a metal's p."}, "notes": ["Our DFT code projects the states on free atoms' orbitals, made orthogonal by Löwdin's method, and our own script averages over energy, so counts and shares are approximate.", "A shell's centre is the mean energy of the middle 80% of its filled states, over all its element's atoms, and its marks are the means around their 10% and 90% points. Its count includes its share of the bonds, so a formally empty shell has one too.", "Energies are from the Fermi level, and states are counted down to −12 eV, or −17 for Lu 5d and B 2p. A shell may have gaps between its marks, so its centre is a mean and needn't be a level. Weight in a distant band can pull a mark far out, and the centre too.", "Densities of states are of both spins, and are converged to about 5%, except beside narrow peaks and in dips. Those at the Fermi level are averaged over about 0.1 eV, so beside a steep edge they take in its tail.", "The rest of the states lies in shells that aren't named, such as most elements' outer s, or in no orbital, as between the atoms. Most metals' empty p shells aren't projected on, so their neighbours' counts and shares take in part of that weight.", "The d shell of Lu is wide enough to take in part of the neighbours' states, so its weight in the filled states and at the Fermi level can be too high.", "r²SCAN puts Lu's filled 4f levels too high, so their centre is too shallow.", "These states are calculated without spin–orbit coupling, which would split Ir 5d and Lu 4f."], "structure": {"cell": {"a": 5.418, "c": 3.107}, "sites": [["Lu", "1a", 0, 0, 0], ["Ir", "3g", 0.5, 0, 0.5], ["B", "2c", "1/3", "2/3", 0]], "relaxed_in": "r²SCAN", "starting_structure": "a calculated one from the Materials Project"}, "values": {"filled_shells": {"Lu 5d": {"electrons_per_atom": 2.1, "centre_eV": -3.45, "lower_mark_eV": -8.0, "upper_mark_eV": -0.8}, "Lu 4f": {"electrons_per_atom": 14.0, "centre_eV": -5.03, "lower_mark_eV": -5.2, "upper_mark_eV": -4.9}, "Ir 5d": {"electrons_per_atom": 7.8, "centre_eV": -3.81, "lower_mark_eV": -7.2, "upper_mark_eV": -1.3}, "B 2p": {"electrons_per_atom": 2.5, "centre_eV": -5.24, "lower_mark_eV": -8.1, "upper_mark_eV": -1.7}}, "states_at_the_fermi_level_per_eV_per_atom": 0.28, "mean_states_per_eV_per_atom_in_ranges_from_the_fermi_level": {"−1.5 to 0 eV": 0.46, "−0.3 to 0 eV": 0.28, "0 to 0.3 eV": 0.28, "0 to 1.5 eV": 0.3}, "shares_at_the_fermi_level_percent": {"Ir 5d": 60, "B 2p": 15, "Lu 5d": 11, "the rest": 14}, "states_at_the_fermi_level_per_eV_per_atom_of_its_element": {"Lu 5d": 0.19, "Lu 4f": 0.002, "Ir 5d": 0.33, "B 2p": 0.13}}, "ground_state": {"method": "r²SCAN", "program": "our DFT code", "energy_above_hull_meV_per_atom": 14, "magnetic_order": "none"}, "notes_on_the_results": {"notes": ["Within 1.5 eV of the Fermi level the density of states, per eV and atom and averaged over about 0.1 eV, is highest (0.81) at −1.45 eV. Within 1.5 eV of the Fermi level it is lowest (0.26) at +0.50 eV."]}, "run_times": {"this_property": ["Our DFT code, r²SCAN single point with density of states (6 atoms, 704 k-points, 4,116-point k-mesh for the density of states): 20 s on 4 vCPUs (AMD EPYC)."]}}